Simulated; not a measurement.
{"formula": "Sr2CaWO6", "space_group": "P2_1/c", "property": "dielectric response", "method": {"name": "r²SCAN perturbation theory, at 0 K", "program": "dft", "known_error": "In our tests against measurements, in r²SCAN, electronic permittivities under 5, in transition metals' compounds, were typically 10% off (4 crystals), and static ones under 20 were 4% off (85, mostly measured at room temperature)."}, "notes": ["The indices and the reflectance, at normal incidence, hold well below the gap and above the vibrations, and the polarisability is by Clausius and Mossotti's relation. A single permittivity is a mean over directions, and the single index and the reflectance follow from the mean electronic permittivity. The principal indices are listed lowest first, and the birefringence is their spread.", "Tensors have x along a and y in the plane of a and b, and a Born tensor is that of the atom at its site's listed position, with a row for each direction of the field. An element's sites are numbered in the structure's order.", "The listed frequencies are harmonic, at Γ and transverse, with each degenerate set given once. Stability away from Γ wasn't calculated.", "The values leave out spin–orbit coupling.", "The remaining notes are on the crystal's structure and ground state.", "In a wide-gap oxide of Ti, V, Nb, Ta, Mo or W, the gap in r²SCAN is typically 0 to 15% below the measured edge of absorption, by our tests."], "structure": {"cell": {"a": 5.759, "b": 5.876, "c": 10.026, "beta": 125.21}, "sites": [["Sr", "4e", 0.2391, 0.0429, 0.7484], ["Ca", "2a", 0, 0, 0], ["W", "2d", 0.5, 0, 0.5], ["O", "4e", 0.1915, 0.187, 0.4603], ["O", "4e", 0.2695, 0.7322, 0.4524], ["O", "4e", 0.3555, 0.0275, 0.2732]], "relaxed_in": "r²SCAN", "starting_structure": "a measured one from the Crystallography Open Database"}, "values": {"static_permittivity": 19.7, "electronic_permittivity": 3.98, "ionic_permittivity": 15.8, "refractive_index": 2.0, "principal_refractive_indices": [1.985, 1.999, 2.003], "birefringence": 0.018, "reflectance_below_the_gap": 0.11, "electronic_polarisability_Å3_per_formula_unit": 16.5, "static_permittivity_tensor": [[18.8, 0, -0.1], [0, 19.0, 0], [-0.1, 0, 21.4]], "electronic_permittivity_tensor": [[3.99, 0, 0.03], [0, 3.99, 0], [0.03, 0, 3.96]], "born_charges_e": [{"site": "Sr", "mean": 2.49, "tensor": [[2.54, 0.13, 0.12], [0.16, 2.49, 0.08], [-0.05, 0.18, 2.45]]}, {"site": "Ca", "mean": 2.97, "tensor": [[2.93, 0.25, -0.33], [-0.18, 3.01, 0.04], [0.28, 0.12, 2.97]]}, {"site": "W", "mean": 7.08, "tensor": [[7.11, 0.17, 0.12], [0.15, 7.05, -0.13], [0.07, -0.05, 7.08]]}, {"site": "O1", "mean": -2.5, "tensor": [[-3.22, 1.08, -0.27], [1.05, -2.52, 0.21], [-0.33, 0.16, -1.76]]}, {"site": "O2", "mean": -2.51, "tensor": [[-2.44, -1.07, -0.3], [-1.11, -3.32, -0.43], [-0.33, -0.44, -1.78]]}, {"site": "O3", "mean": -2.51, "tensor": [[-1.91, 0.03, 0.56], [0.07, -1.69, 0.23], [0.53, 0.23, -3.94]]}], "infrared_active_frequencies_cm-1": [80, 92, 99, 111, 121, 131, 132, 146, 151, 211, 218, 232, 238, 242, 248, 261, 262, 267, 273, 301, 311, 325, 329, 337, 379, 383, 443, 551, 555, 568, 571, 576, 599], "permittivity_that_each_adds": [0.03, 0.14, 0.16, 1.6, 0.02, 0.19, 1.21, 1.35, 1.17, 0.76, 0.21, 0.58, 0.88, 0.08, 1.43, 0.03, 0.0, 0.5, 0.3, 0.95, 0.61, 0.02, 0.9, 1.1, 0.05, 0.01, 0.0, 0.11, 0.48, 0.48, 0.04, 0.37, 0.0], "other_optical_frequencies_cm-1": [107, 110, 113, 125, 140, 153, 156, 175, 179, 208, 253, 254, 396, 416, 438, 441, 445, 466, 580, 590, 593, 695, 811, 816], "highest_polar_longitudinal_frequency_cm-1": 729}, "measured": ["The measured highest Raman-active phonon that isn't an LO mode is 818 cm⁻¹, by Raman scattering, on a powder (Andrews et al., Dalton Transactions, 2015).", "A measured frequency includes anharmonicity, which a harmonic one leaves out, and a mode that the measurement doesn't see can lie higher.", "Measured: highest zone-centre phonon 818 cm⁻¹ (powder, Raman)."], "ground_state": {"method": "r²SCAN", "program": "dft", "energy_above_hull_meV_per_atom": 0, "magnetic_order": "none"}, "notes_on_the_results": {"notes": ["Of the 15.8 that the ions add to the mean permittivity, 1.60 comes from the vibration at 111 cm⁻¹ (kinetic energy 48% Sr, 28% O and 14% W), 1.43 from that at 248 cm⁻¹ (54% Ca, 33% O and 10% W) and 1.35 from that at 146 cm⁻¹ (56% Sr, 21% O and 20% W). The lowest vibration that adds 0.1 or more is at 92 cm⁻¹ (47% W and 44% Sr), and adds 0.14. The polar vibrations' mean frequency, weighted by what each adds and taken over inverse squares, is 180 cm⁻¹.", "The lowest optical vibration's kinetic energy is 43% W, 41% Sr and 15% O, and the highest one's 100% O.", "The structure's symmetry forbids piezoelectricity."]}, "run_times": {"this_property": ["r²SCAN DFPT Γ-point phonons, permittivity and Born charges with their ground state (20 atoms, 36 k-points, 144-point k-mesh for the field's response in a reduced basis): 7.1 min on 16 vCPUs (AMD EPYC)."]}}